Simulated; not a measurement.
{"formula": "MnGe", "space_group": "P2_13", "property": "lattice thermal conductivity", "of": {"temperature_K": 600}, "method": {"name": "the phonons' Boltzmann equation with three-phonon, four-phonon and isotope scattering but none by electrons or spins, and wave-like tunnelling between branches, on forces from r²SCAN", "program": "The DFT code, phono3py 4.13 and FourPhonon 1.3, with our own scripts for the force constants", "known_error": "In our test on six metals, against the lattice's part in published calculations that have the electrons' scattering, three came within 15% and three were about 2 to 4 times too high, and four carbides and nitrides that we checked for their high values were 4 to 9 times too high."}, "notes": ["The conductivity is a mean over directions, for the perfect lattice as it is at 0 K, whether or not that survives to this temperature.", "The force constants were fitted to the forces in 54 randomly displaced supercells, without the long-range forces of Born charges, which need a gap.", "In r²SCAN the crystal has no gap, or one of under 0.1 eV. Heat that electrons carry, which is most of a good metal's, is left out, and so is their scattering of phonons. In our test, InAs, InSb and black phosphorus, whose calculated gaps are under 0.1 eV, came within 13% of their measured conductivities. Cu, TiC and θ-TaN came within 15% of the lattice's part in published calculations that have that scattering, but W was 4 times as high. Al was about 2 to 3.5 times as high as published even without it. TiN, HfN, TaC and NbC, which were checked for their high values, were 4 to 9 times as high as published lattice parts.", "The strongest bonds set the cubic forces' share, which says little of a loosely held atom.", "The carriers' medians are weighted by the heat that each mode carries, and that of the free path needn't be the product of the other two. These medians follow whichever modes still carry the heat, so more scattering can raise them.", "Branches are counted from the lowest at each wavevector.", "The phonons' mesh has 1,331 wavevectors, and a listed mode's share of the heat is that of all its equivalent wavevectors together. The modes nearest Γ also stand for the longer waves that the mesh misses, so their shares, and those of the lowest frequencies, depend on the mesh.", "Tunnelling between branches is in the conductivity, and is left out of the shares of the heat and of the medians. Tunnelling isn't calculated again for any figure in grains, with one isotope or without four-phonon scattering.", "The grains' walls are taken to scatter every phonon.", "The heat capacity and the diffusivity too are the vibrations' alone.", "The supercells' electrons are smeared by 0.2 eV, which weakens any anomaly that comes from the Fermi surface.", "Wavevectors q are in the reciprocal axes of the conventional cell.", "The remaining notes are on the crystal's structure and ground state.", "A real form can lie above another if it is made at high pressure or temperature. DFT can also misrank two forms, as r²SCAN puts rutile above anatase, and hcp Co above bcc.", "A non-collinear magnetic order, of which none was calculated, may be lower.", "r²SCAN can give a metal moments that are too large, or that the real one lacks, and can choose the wrong order.", "r²SCAN's large moments on Mn made several metals' volumes over 5% too large in our tests."], "caution": "Some of these results are doubtful; see the notes after them.", "values": {"conductivity_W_per_m_K": 1.8, "isotopically_pure_conductivity_W_per_m_K": 1.8, "conductivity_in_100_nm_grains_W_per_m_K": 1.5, "lattice_thermal_diffusivity_mm2_per_s": 0.64, "isochoric_heat_capacity_MJ_per_m3_K": 2.85, "heat_carriers": {"median_free_path_nm": 14, "median_speed_km_per_s": 2.5, "median_lifetime_ps": 4.0, "percent_of_heat_capacity_that_carries_half_the_heat": 0.8}, "frequency_below_which_heat_is_carried_cm-1": {"50%": 55, "90%": 133}, "percent_of_heat_by_frequency_cm-1": {"0 to 20": 8, "20 to 40": 22, "40 to 60": 24, "60 to 80": 19, "80 to 100": 12, "100 to 120": 2, "120 to 140": 5, "140 to 160": 2, "160 to 180": 1, "180 to 200": 3, "over 200": 2}, "percent_of_heat_by_branch": {"1": 28, "2": 26, "3": 29, "4": 2, "5": 0, "6": 0, "7 to 24": 14}, "modes_that_carry_the_most_heat": [{"branch": 3, "at": "q = (1/11, 1/11, 0)", "equivalent_wavevectors": 12, "frequency_cm-1": 41, "speed_km_per_s": 4.5, "lifetime_ps": 9.6, "percent_of_heat": 6.2}, {"branch": 3, "at": "q = (1/11, 0, 0)", "equivalent_wavevectors": 6, "frequency_cm-1": 29, "speed_km_per_s": 4.6, "lifetime_ps": 13, "percent_of_heat": 5.3}, {"branch": 2, "at": "q = (1/11, 0, 0)", "equivalent_wavevectors": 6, "frequency_cm-1": 18, "speed_km_per_s": 2.9, "lifetime_ps": 25, "percent_of_heat": 4.1}, {"branch": 1, "at": "q = (1/11, 0, 0)", "equivalent_wavevectors": 6, "frequency_cm-1": 18, "speed_km_per_s": 2.7, "lifetime_ps": 28, "percent_of_heat": 3.9}, {"branch": 1, "at": "q = (1/11, 1/11, 0)", "equivalent_wavevectors": 12, "frequency_cm-1": 25, "speed_km_per_s": 2.8, "lifetime_ps": 16, "percent_of_heat": 3.8}, {"branch": 2, "at": "q = (1/11, 1/11, 0)", "equivalent_wavevectors": 12, "frequency_cm-1": 26, "speed_km_per_s": 2.8, "lifetime_ps": 12, "percent_of_heat": 3.0}, {"branch": 3, "at": "q = (1/11, 1/11, 1/11)", "equivalent_wavevectors": 8, "frequency_cm-1": 49, "speed_km_per_s": 4.3, "lifetime_ps": 8.2, "percent_of_heat": 3.0}, {"branch": 3, "at": "q = (2/11, 1/11, 1/11)", "equivalent_wavevectors": 24, "frequency_cm-1": 68, "speed_km_per_s": 4.0, "lifetime_ps": 3.7, "percent_of_heat": 2.9}], "heat_capacity_weighted_anharmonic_linewidth_percent_of_frequency": 4.5, "cubic_forces_at_classical_thermal_displacements_percent_of_harmonic": 29, "four_phonon_percent_of_heat_carrying_phonons_scattering": 9, "tunnelling_percent_of_conductivity": 13}, "structure": {"cell": {"a": 4.855}, "sites": [["Mn", "4a", 0.3619, 0.3619, 0.3619], ["Ge", "4a", 0.6558, 0.6558, 0.6558]], "relaxed_in": "r²SCAN", "starting_structure": "a calculated one from the Materials Project"}, "ground_state": {"method": "r²SCAN", "program": "dft", "energy_above_hull_meV_per_atom": 88, "magnetic_order": "antiferromagnetic"}, "notes_on_the_results": {"notes": ["The forces are those of the antiferromagnetic state that was calculated, at 0 K. Its spins then have less symmetry than the crystal, so the fit averages the force constants over their domains, and misses the harmonic forces by 10.3%. Heat that the spins carry is left out, and so is their scattering of phonons. That scattering would lower the lattice's part, above all where the spins are disordered.", "The conductivity would be 10% higher without four-phonon scattering, and 1% lower in the relaxation-time approximation.", "Our own correction for the longest sound waves, which phono3py's mesh samples poorly, gives 11% of the conductivity.", "At 600 K its phonons are strongly damped. Heat then also shifts their frequencies, which is left out, and can change the value by a third or more.", "A separate calculation of its harmonic spectrum, by frozen waves, found no imaginary mode at its own wavevectors.", "The remaining notes are on the crystal's structure and ground state.", "Another structure of this formula, one built by analogy with a form of NiGe, in space group P6_3/mmc, lies 57 meV per atom below the crystal.", "In its magnetic order, a distortion strains the crystal by up to 1.0% and shifts atoms by up to 0.04 Å, which is averaged out in the structure that is given."]}, "run_times": {"this_property": ["Drawing of randomly displaced supercells: 1 s on 4 vCPUs (AMD EPYC).", "r²SCAN single point, 58 runs (spin-polarised): from 52 s (48 atoms, 24 k-points) to 4.3 min (80 atoms, 48 k-points) on 16 vCPUs, summing to 1.9 h.", "phono3py and FourPhonon, phonon Boltzmann transport with three-phonon scattering and randomly sampled four-phonon processes, after a fit of force constants to given forces (8 atoms, 1,331 three-phonon q-points): 84 s on 16 vCPUs (Intel Xeon).", "Together these used 31 vCPU-hours."]}}